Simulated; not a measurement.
{"property": "XPS core-level shifts at a defect", "host": "monoclinic HfO₂", "formula": "HfO2", "space_group": "P2_1/c", "defect": "an interstitial Au", "symbol": "Au_i(+3)", "charge": 3, "series": ["Core-level shifts of Au in monoclinic HfO₂", "Core-level shifts of the host's atoms around an interstitial guest in monoclinic HfO₂"], "method": "Every value is calculated by DFT, and not measured, in the plane-wave PAW program VASP 6.6.1. The cell has 144 sites, on a lattice from r²SCAN in our DFT code, with one mean-value k-point, a cutoff of 410 eV and the PAW files Au, Hf_sv_GW and O. The start is the lowest state of this charge in an earlier search of many sites, shapes and spins, in r²SCAN and HSE06. Its relaxation is in the meta-GGA r²SCAN, as a closed shell. That state's bonds, charges and core levels are used to choose at most three atoms, within 5.5 Å of the defect. On that structure, r²SCAN, the screened hybrid HSE06 and the GGA PBEsol give each one's binding energy as the difference of two total energies (ΔSCF), without and with a whole core hole. Its electron leaves the cell, the valence electrons relax, and the atoms and the other core electrons are held. The hole has no spin, and there is no spin–orbit coupling. Such an energy holds a constant of the PAW file, so only its shift is given, from a reference in the same supercell. Our own code aligns each cell with the perfect one by its far atoms' core levels, and takes out the potential of a charged defect's images, as Kumagai and Oba's point charges (Phys. Rev. B 89, 195205) in the crystal's calculated static permittivity. Bader charges are from critic2, with the smooth valence density summed in the whole density's basins, so they can differ from all-electron ones. The warm-ups start from neutral atoms' density, which in a charged cell draws a harmless warning from VASP's mixer (BRMIX).", "definitions": "A positive shift is to a higher binding energy. It's that between two peaks of one sample, with one Fermi level, in the limit of few defects. A defect that moves the Fermi level also moves all the peaks together, which isn't counted. A charged defect's own potential is counted, with no screening by free carriers or by a nearby defect of the other sign. The initial-state part is from the Kohn–Sham core level in the ground state, and the screening part is the rest, which is negative where the electrons screen the hole better than at the reference. The final state is the one that an SCF with a closed shell reached, and there are no satellites, widths or intensities. Few atoms lie beside a dilute defect, so a shift doesn't show that its peak could be seen. A small v is a vacancy.", "lab_check": "This method missed its lab check, whose mark was a mean miss of 25%. On 36 shifts of a host's atom with one or two known bonds changed, r²SCAN's mean miss was 0.63 eV, or 56% of the measured shifts' mean size (59% in HSE06 and 52% in PBEsol). Of the 34 that were measured at 0.3 eV or more, it gave 33 the right sign and 1 almost no shift, but it gave the smaller shift of Si–H in silicon the wrong sign. All are lines of O, C, Si, Ge or As, so no metal's line was checked, and none was measured at a lone defect in a bulk crystal. They are of the same bond at a surface, at an interface or in a film, where its strain, screening and charge differ. Our shift was too large in 13 of the 14 where our defect was charged (mostly O–H), and too small in 15 of the 22 where it was neutral. On 6 shifts between two forms of a guest, mostly in heavily doped or implanted samples, r²SCAN's mean miss was 2.55 eV (89%), with every sign right. Most of that miss is from two shifts in SiO₂ between forms of opposite charge, which it made about 2.5 times too large.", "known_error": "In our tests in r²SCAN, a cell about twice as large moved 35 shifts at 16 charged defects by a mean 0.02 eV (1.5% of their mean size) and at most 0.08, and 12 shifts at 6 neutral ones by a mean 0.04 eV (6%) and at most 0.15, at a deep defect in silicon. A cutoff of 600 eV with harder PAW files for the light elements moved 20 shifts by a mean 0.01 eV (0.7%). Like atoms' core levels in the perfect cells differ by up to 0.04 eV, and mostly by under 0.01, so a shift of under 0.1 eV means little. Searching 47 defects again, with three times the random moves, found a state that was over 0.1 eV lower at 5 of their 154 stable charges (3%), all in oxides.", "notes": ["Au's PAW file holds its 5s and 5p shells frozen. It wasn't tested, but in our tests on gas molecules such files made W's and Pt's 4f shifts 31 and 4% larger than all-electron ΔSCF's in PySCF.", "In our tests on a few gas molecules, this PAW file for Hf, with its frozen core, made Hf 4f shifts from the HfO₂ molecule's line about 0.3 eV (19%) larger than all-electron ΔSCF's in PySCF."], "lines": [{"line": "Au 4f", "atom": "Au1", "which": "the defect's own Au", "neighbours_in_r²SCAN": "4 O at 1.98 to 1.99 Å and 2 Hf at 2.64 Å", "Bader_charge_in_r²SCAN_e": 0.98, "against": "the line of Au_Hf(-3) in the same crystal", "note": "With the hole the lowest empty level lies only 0.18 eV in PBEsol above the highest filled one, at this k-point. So some charge may have fallen towards that hole, or another final state may lie close by, and this shift is less sure.", "shift_eV": {"r²SCAN": 4.62, "HSE06": 5.12, "PBEsol": 4.33}, "agreement_between_methods": "The three methods agree on the sign. They span 0.79 eV, or 17% of their mean size.", "parts_in_r²SCAN_eV": {"initial_state": 5.2, "screening": -0.58}, "alignment_and_images_included_in_r²SCAN_eV": 1.28, "reference_sites_in_r²SCAN": [{"neighbours": "2 O at 1.99 to 2.01 Å and 1 Hf at 2.81 Å", "Bader_charge_e": 0.4}]}, {"line": "O 1s", "atom": "O5", "which": "the O whose bonds the defect changes most, or one of several such, which is on or near a site of its own, 2.0 Å from the nearest part of the defect", "neighbours_in_r²SCAN": "1 Au at 1.99 Å and 3 Hf at 2.17 to 2.28 Å", "Bader_charge_in_r²SCAN_e": -1.12, "against": "the line of O on the same kind of site in the perfect crystal", "shift_eV": {"r²SCAN": 1.83, "HSE06": 1.94, "PBEsol": 1.79}, "shift_from_the_mean_line_of_all_its_sites_eV": {"r²SCAN": 1.58, "HSE06": 1.68, "PBEsol": 1.55}, "agreement_between_methods": "The three methods agree on the sign. They span 0.15 eV, or 8% of their mean size.", "parts_in_r²SCAN_eV": {"initial_state": 2.2, "screening": -0.37}, "alignment_and_images_included_in_r²SCAN_eV": 0.7, "reference_sites_in_r²SCAN": [{"share": 0.5, "neighbours": "4 Hf at 2.14 to 2.25 Å", "Bader_charge_e": -1.35, "shift_from_the_mean_eV": 0.24}, {"is_this_atom's": true, "share": 0.5, "neighbours": "3 Hf at 2.04 to 2.14 Å", "Bader_charge_e": -1.29, "shift_from_the_mean_eV": -0.24}]}, {"line": "Hf 4f", "atom": "Hf6", "which": "the Hf whose bonds the defect changes most, or one of several such, which is on or near a site of its own, 2.6 Å from the nearest part of the defect", "neighbours_in_r²SCAN": "7 O at 2.01 to 2.28 Å and 1 Au at 2.64 Å", "Bader_charge_in_r²SCAN_e": 2.59, "against": "the line of Hf in the perfect crystal", "shift_eV": {"r²SCAN": 0.75, "HSE06": 0.79, "PBEsol": 0.69}, "agreement_between_methods": "The three methods agree on the sign. They span 0.10 eV, or 13% of their mean size.", "parts_in_r²SCAN_eV": {"initial_state": 0.82, "screening": -0.07}, "alignment_and_images_included_in_r²SCAN_eV": 0.7, "reference_sites_in_r²SCAN": [{"neighbours": "7 O at 2.04 to 2.25 Å", "Bader_charge_e": 2.65}]}], "structure_in_r²SCAN": {"shape": "One Au lies between the sites, with 4 O at 1.98 to 1.99 Å and 2 Hf at 2.64 Å.", "largest_force_eV_per_Å": 0.02, "triplet_above_the_closed_shell_at_this_structure_and_k_point_eV": 2.6, "nearest_and_most_shifted_atoms": {"columns": "atom, x, y and z (Å from the defect's middle), Bader charge (e), and initial-state shift (eV; Au 4f, Hf 4f and O 1s) from its own site in the perfect crystal, or for one of the defect's own atoms from its reference", "rows": ["Au1 0.000 0.000 0.000 +0.98 +5.20", "O2 0.063 -0.904 -1.765 -1.12 +2.17", "O3 -0.061 0.904 1.765 -1.12 +2.17", "O4 -0.510 -1.713 0.864 -1.12 +2.20", "O5 0.511 1.714 -0.862 -1.12 +2.20", "Hf6 -1.993 -0.213 1.721 +2.59 +0.82", "Hf7 1.995 0.216 -1.720 +2.59 +0.82", "O8 2.374 -1.261 -0.173 -1.34 +0.62", "O9 -2.373 1.264 0.174 -1.34 +0.62", "Hf10 -1.312 -2.507 -1.092 +2.65 +0.91", "Hf11 1.313 2.509 1.093 +2.65 +0.91", "O12 -2.815 -1.272 -0.045 -1.35 +0.68", "O13 2.817 1.274 0.047 -1.35 +0.68", "Hf14 1.310 -2.864 1.095 +2.65 +0.65", "Hf15 -1.308 2.867 -1.094 +2.65 +0.65", "O16 -1.850 1.323 -2.451 -1.35 +0.61", "O17 -3.372 -1.394 2.590 -1.32 +0.84", "O18 3.374 1.397 -2.589 -1.32 +0.84"]}, "references": {"Au_Hf(-3)": "One Au lies between the sites, with 2 O at 1.99 to 2.01 Å and 1 Hf at 2.81 Å. A 7-fold site of Hf is empty, 1.21 Å from the Au."}, "primitive_cell_Å": ["5.1136 0.0000 -0.0068", "0.0000 5.1816 0.0000", "-0.8647 0.0000 5.2237"], "supercell_matrix": [[-1, 2, -1], [1, 2, 1], [2, -1, -1]], "nearest_image_Å": 12.4}, "run_times": ["r²SCAN relaxation in VASP, with core levels and a triplet's single point, 2 runs (144 to 145 atoms): 938 to 987 s each on 16 vCPUs (AMD EPYC, Intel Xeon).", "r²SCAN relaxation of the perfect cell in VASP, with core levels and Bader charges (144 atoms): 341 s on 16 vCPUs (AMD EPYC).", "r²SCAN single point in VASP, and its Bader charges in critic2, 3 runs (144 to 145 atoms): 232 to 354 s each on 16 vCPUs (AMD EPYC).", "r²SCAN single points without a core hole and with each, in VASP, from a semilocal warm-up, 4 runs (144 to 145 atoms): 522 to 944 s each on 16 vCPUs (AMD EPYC).", "HSE06 single point without a core hole, in VASP, from a semilocal warm-up, 3 runs (144 to 145 atoms): 1,096 to 1,774 s each on 16 vCPUs (AMD EPYC, Intel Xeon).", "HSE06 single point with a core hole, in VASP, from a semilocal warm-up, 7 runs (144 to 145 atoms): 1,254 to 3,903 s each on 16 vCPUs (AMD EPYC, Intel Xeon).", "PBEsol single points without a core hole and with each, in VASP, from a semilocal warm-up, 4 runs (144 to 145 atoms): 296 to 2,987 s each on 16 vCPUs (AMD EPYC).", "PBEsol single point without a core hole, in VASP, from a semilocal warm-up (144 atoms): 222 s on 16 vCPUs (AMD EPYC)."]}